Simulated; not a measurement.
{"formula": "AgRe2O8", "space_group": "P-1", "property": "effective masses", "method": {"name": "r²SCAN+rVV10 without spin–orbit coupling or phonons, as the bare bands' conductivity masses, averaged over each edge's carriers at 300 K", "program": "The DFT code and BoltzTraP2 26.3.1"}, "notes": ["A carrier's mass is the harmonic mean over directions.", "The distance to the next band is the least at one k-point, among the states within 0.1 eV of the edge.", "A density-of-states mass is that of one band with both spins which would hold as many carriers.", "The moments are held in their order, which a real crystal may have lost at 300 K. Another order, even of nearly the same energy, can halve or double a heavy mass.", "Values are capped at 50 mₑ. A heavier mass is only rough, and the interpolation's noise can make it far too light.", "Coordinates of k are in the reciprocal axes of the conventional cell.", "The remaining notes are on the crystal's structure and ground state.", "Without a U, the gap in r²SCAN+rVV10 of a compound with moments on an open d shell can be several times too narrow.", "r²SCAN+rVV10 can choose the wrong magnetic order, or give one to a crystal that really has none."], "caution": "Some of these results are doubtful; see the notes after them.", "values": {"electron_mass_mₑ": 15, "electron_masses_by_direction_mₑ": {"at 3° from b": 6.2, "at 4° from the normal to the ab plane": 39, "at 2° from the normal to the bc plane": "over 50"}, "electron_mass_within_layers_mₑ": 11, "electron_density_of_states_mass_mₑ": 11, "effective_density_of_conduction_states_at_300_K_per_cm3": 9.1e+20, "conduction_bottom_at": "near k = (0.16, 0.08, −0.01)", "distance_to_the_next_conduction_band_of_its_spin_eV": 2.65, "distance_to_the_conduction_bottom_of_the_other_spin_eV": 2.7, "hole_mass_mₑ": 6.1, "hole_masses_by_direction_mₑ": {"at 6° from b": 3.0, "at 5° from the normal to the ab plane": 9.5, "at 7° from the normal to the bc plane": 18}, "hole_mass_within_layers_mₑ": 5.2, "hole_density_of_states_mass_mₑ": 3.6, "effective_density_of_valence_states_at_300_K_per_cm3": 1.7e+20, "valence_top_at": "zone-boundary point k = (0.5, −0.5, 0.5)", "distance_to_the_next_valence_band_of_its_spin_eV": 0.39, "distance_to_the_valence_top_of_the_other_spin_eV": 0.14}, "structure": {"cell": {"a": 5.206, "b": 5.287, "c": 7.301, "alpha": 93.55, "beta": 91.26, "gamma": 115.86}, "sites": [["Ag", "1a", 0, 0, 0], ["Re", "2i", 0.3276, 0.6652, 0.2631], ["O", "2i", 0.0403, 0.3517, 0.174], ["O", "2i", 0.3042, 0.957, 0.1764], ["O", "2i", 0.3236, 0.6893, 0.4963], ["O", "2i", 0.3551, 0.3325, 0.7996]], "relaxed_in": "r²SCAN+rVV10", "starting_structure": "a calculated one, made by putting other elements into a structure from the Materials Project or the Crystallography Open Database and relaxing it with the learned potential PET-OMat"}, "ground_state": {"method": "r²SCAN+rVV10", "program": "dft", "energy_above_hull_meV_per_atom": 59, "magnetic_order": "ferromagnetic", "kind_of_order_is_decided_in_this_method": false}, "notes_on_the_results": {"notes": ["Electrons, whose edge lies at a point near k = (0.16, 0.08, −0.01): 6.24 mₑ at 3° from b, 39.0 at 4° from the normal to the ab plane and 60 at 2° from the normal to the bc plane, with a harmonic mean of 14.8. Within the layers the mass runs from 6.25 mₑ at 2° from b to 60 at 4° from the normal to the bc plane, with a harmonic mean of 11.3, or 11.1 with the heavier counted as 50. Their density-of-states mass, that of one band with both spins which would hold as many carriers as all their valleys do, is 11.0 mₑ. At the edge's own wavevector, the next band of its spin lies 3.18 eV higher. Among the states within 0.1 eV of the edge, that vertical distance falls to about 2.65 eV. The other spin's edge lies about 2.70 eV higher.", "The gap of these bands, 0.78 eV, is well under HSE06's, 2.09, so their edges may be other states than the real ones, or have other shapes.", "The remaining notes are on the crystal's structure and ground state.", "The crystal's relaxation began in space group P-3 with 11 atoms in the primitive cell, and didn't keep that symmetry.", "The magnetic order is undecided, since the lowest states are too close to rank with confidence."], "on_the_method": {"known_error": "We have no test on magnets or on bands as narrow as its electrons' and holes', whose masses depend strongly on the functional, and whose real carriers often hop as small polarons."}}, "run_times": {"this_property": ["r²SCAN+rVV10 single point with band energies, 5 runs (11 atoms, 245 k-points, spin-polarised): from 13 s (bands at 162 k-points) to 50 s (bands at 320 k-points) on 16 vCPUs, summing to 2.2 min.", "BoltzTraP2, band interpolation and Boltzmann transport (11 atoms, 4 bands, 432 irreducible k-points): 5 s on 4 vCPUs (AMD EPYC).", "Together these used 35 vCPU-minutes."]}}